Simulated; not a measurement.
{"formula": "Cu2InGaO4", "space_group": "P-3m1", "property": "band gap", "method": {"name": "HSE06, without phonons or spin–orbit coupling, but for the values that name the coupling", "program": "dft", "known_error": "In our tests on 80 compounds of Cu or Ag, HSE06 missed the measured gap by 0.35 eV on average, and was usually too narrow."}, "notes": ["The remaining notes are on the crystal's structure and ground state.", "r²SCAN binds monovalent Cu in oxides too weakly against divalent Cu and the metal, by about 0.1 eV for each Cu atom in our test against measurement. So it makes Cu₂O unstable against CuO and Cu, though the real one is stable."], "values": {"band_gap_eV": 1.87, "gap_type": "indirect", "valence_top_at": "H", "conduction_bottom_at": "Γ", "least_direct_gap_eV": 3.02, "least_direct_gap_at": "Γ", "band_gap_with_spin_orbit_eV": 1.87}, "structure": {"cell": {"a": 3.132, "c": 11.548}, "sites": [["Cu", "2d", "1/3", "2/3", 0.2584], ["In", "1a", 0, 0, 0], ["Ga", "1b", 0, 0, 0.5], ["O", "2d", "1/3", "2/3", 0.0992], ["O", "2d", "1/3", "2/3", 0.4177]], "relaxed_in": "r²SCAN", "starting_structure": "a calculated one from the Open Quantum Materials Database"}, "ground_state": {"method": "r²SCAN", "program": "dft", "energy_above_hull_meV_per_atom": 66, "band_gap_eV": 0.8, "magnetic_order": "none"}, "notes_on_the_results": {"notes": ["Spin–orbit coupling doesn't change the gap in r²SCAN on this structure, and so is taken not to change HSE06's."]}, "run_times": {"this_property": ["HSE06 single point with band energies (8 atoms, 225 k-points, bands at 3 k-points): 25 s on 16 vCPUs (AMD EPYC).", "r²SCAN+SOC single point with band energies (8 atoms, 225 k-points, with a search for the band edges over many further k-points): 11 s on 16 vCPUs (AMD EPYC).", "Together these used 9.6 vCPU-minutes.", "Of these, the runs added for a study of the band edges with spin–orbit coupling (methods run: r²SCAN+SOC) used 2.9 vCPU-minutes.", "A calculation may also rest on runs that weren't added for it."]}}